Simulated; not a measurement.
{"formula": "MnIr7", "space_group": "Fm-3m", "property": "magnetocrystalline anisotropy and orbital moments", "method": {"name": "r²SCAN with spin–orbit coupling, in the projected form, by second variation, summed by tetrahedra", "program": "dft", "known_error": "On 20 ferromagnetic metals in our tests, given their measured structures and orders, it had the measured easy direction for 16 and the anisotropy constant within a factor of two for 10, but another order can reverse its sign. r²SCAN has no unique form for spins that can tilt. On 60 random magnets with small cells, in the DFT code but with smearing, older PAW data and coarser k-meshes, the spin–orbit part in its multicollinear form, which we trust less, differed from the projected form's by a median of 21%, and had the other sign for 6. In the projected form, second variation came within 10% of self-consistent runs for 56 of the 58 of those that had both."}, "notes": ["With so heavy an element, second variation can be a third off a self-consistent result.", "The anisotropy is for 0 K, and includes the dipolar energy. We haven't tested the orbital moments against measurements.", "An element's sites are numbered as they come in the structure.", "The remaining notes are on the crystal's structure and ground state.", "r²SCAN can give a metal moments that are too large, or that the real one lacks, and can choose the wrong order."], "structure": {"cell": {"a": 7.671}, "sites": [["Mn", "4a", 0, 0, 0], ["Ir", "4b", 0.5, 0.5, 0.5], ["Ir", "24d", 0, 0.25, 0.25]], "relaxed_in": "r²SCAN", "starting_structure": "a calculated one from the Alexandria database"}, "values": {"anisotropy_constant_MJ_per_m3": -0.74, "anisotropy_energy_meV_per_magnetic_atom": -0.52, "easy_plane_at_right_angles_to": "c", "direction_is_clear_of_the_k_point_error": true, "orbital_moments_μB": {"spins along c": {"Mn": 0.073, "Ir1": 0.011, "Ir2": -0.031}, "spins along a": {"Mn": 0.072, "Ir1": -0.004, "Ir2": -0.019}}}, "ground_state": {"method": "r²SCAN", "program": "dft", "energy_above_hull_meV_per_atom": 0, "magnetic_order": "antiferromagnetic"}, "notes_on_the_results": {"notes": ["In the calculated order, spins are opposed in 2/3 of the Mn–Mn pairs at 5.42 Å and in none at 7.67 Å. The real crystal's pattern can be another.", "Spin–orbit coupling is added to the collinear state by second variation. In r²SCAN the spin moments within atomic spheres are Mn ±3.67 μB.", "The spins lie in the plane at right angles to c. Along c they cost 0.52 meV per magnetic atom more, so K = −0.74 MJ/m³, to within about 0.10 from the k-points and how they are summed. The order has less symmetry than the crystal, and this is for the domain whose spins are reversed by the shortest step along [011] and kept by that along [110].", "In meV per magnetic atom, the energy along a less that along c is made of −0.48 from spin–orbit coupling in second variation with smearing, −0.01 from removing the smearing and −0.03 from the dipolar fields between the atoms (without a sample's shape). Half the change in each element's spin–orbit energy is Mn −0.17, Ir −0.45. That splits what two elements cause together equally between them, and would add up to the first part if second order were exact.", "Orbital moments are means over a site's atoms, projected on orthogonalised (Löwdin) atomic orbitals, in second variation, and positive where parallel to the atom's spin.", "The dipolar part is summed over the spin density of the run without spin–orbit coupling. It leaves out each atom's field on itself, taking an atom to be all the points that lie nearest to it.", "In its projected form, r²SCAN sees the spin density only along the direction that is being tested, so a tilt of the spins away from that direction has no exchange field.", "The finest k-mesh has 6,615 points. The directions' energies are summed on it by tetrahedra, which have no smearing but converge more slowly with the k-mesh. The density, the spin and orbital moments and the elements' shares have a Gaussian smearing of 0.1 eV. The PAW data and the cutoff, of 627 eV, are the defaults of the DFT code."]}, "run_times": {"this_property": ["r²SCAN single point (16 atoms, 245 k-points, spin-polarised): 32 s on 8 vCPUs (Intel Xeon).", "NumPy and SciPy, dipolar sum over the spin density: 8 s on 8 vCPUs (Intel Xeon).", "r²SCAN single point with force-theorem magnetic anisotropy, continued from the converged state, 2 runs (16 atoms, 245 k-points, spin-polarised): 8.0 min (1,960-point k-mesh for the non-self-consistent bands) and 17 min (6,615-point k-mesh for the non-self-consistent bands) on 8 vCPUs (Intel Xeon).", "Together these used 3.5 vCPU-hours."]}}